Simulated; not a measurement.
{"formula": "La2Mn2C2N", "space_group": "C2/m", "property": "magnetocrystalline anisotropy and orbital moments", "method": {"name": "r²SCAN with spin–orbit coupling, in the projected form, by second variation, summed by tetrahedra", "program": "dft", "known_error": "On 20 ferromagnetic metals in our tests, given their measured structures and orders, it had the measured easy direction for 16 and the anisotropy constant within a factor of two for 10, but another order can reverse its sign. r²SCAN has no unique form for spins that can tilt. On 60 random magnets with small cells, in the DFT code but with smearing, older PAW data and coarser k-meshes, the spin–orbit part in its multicollinear form, which we trust less, differed from the projected form's by a median of 21%, and had the other sign for 6. In the projected form, second variation came within 10% of self-consistent runs for 56 of the 58 of those that had both."}, "notes": ["In the calculated order, spins are opposed in all of the Mn–Mn pairs at 2.53 Å and in none at 3.47 Å. The real crystal's pattern can be another.", "The anisotropy is for 0 K, and includes the dipolar energy. We haven't tested the orbital moments against measurements.", "The remaining notes are on the crystal's structure and ground state.", "r²SCAN can give a metal moments that are too large, or that the real one lacks, and can choose the wrong order."], "structure": {"cell": {"a": 10.56, "b": 3.47, "c": 6.523, "beta": 121.95}, "sites": [["La", "4i", 0.4339, 0, 0.6707], ["Mn", "4i", 0.2002, 0, 0.081], ["C", "4i", 0.1958, 0, 0.7577], ["N", "2a", 0, 0, 0]], "relaxed_in": "r²SCAN", "starting_structure": "a calculated one from the Alexandria database"}, "values": {"anisotropy_constant_MJ_per_m3": 0.53, "anisotropy_energy_meV_per_magnetic_atom": 0.17, "easy_axis": "[0.46 0 1]", "hard_axis": "b", "direction_is_clear_of_the_k_point_error": true, "orbital_moments_μB": {"spins along [0.46 0 1]": {"Mn": -0.006, "C": -0.003}, "spins along [1 0 −0.60]": {"Mn": -0.001, "C": -0.003}}}, "ground_state": {"method": "r²SCAN", "program": "dft", "energy_above_hull_meV_per_atom": 117, "magnetic_order": "antiferromagnetic"}, "notes_on_the_results": {"notes": ["Spin–orbit coupling is added to the collinear state by second variation. In r²SCAN the spin moments within atomic spheres are Mn ±2.28, C ±0.11 μB.", "The easiest direction is [0.46 0 1]. Spins along [1 0 −0.60] cost 0.168 meV per magnetic atom more, and along b, the hardest, 0.174. The barrier between the first two is K = 0.53 MJ/m³, to within about 0.07 from the k-points and how they are summed.", "In meV per magnetic atom, the energy along [1 0 −0.60] less that along [0.46 0 1] is made of +0.136 from spin–orbit coupling in second variation with smearing, +0.003 from removing the smearing and +0.029 from the dipolar fields between the atoms (without a sample's shape). Half the change in each element's spin–orbit energy is La +0.061, Mn +0.072, C +0.001, N +0.000. That splits what two elements cause together equally between them, and would add up to the first part if second order were exact.", "Orbital moments are means over a site's atoms, projected on orthogonalised (Löwdin) atomic orbitals, in second variation, and positive where parallel to the atom's spin.", "The dipolar part is summed over the spin density of the run without spin–orbit coupling. It leaves out each atom's field on itself, taking an atom to be all the points that lie nearest to it. With touching spheres as the atoms, it would be +0.032 meV per magnetic atom, in place of +0.029.", "In its projected form, r²SCAN sees the spin density only along the direction that is being tested, so a tilt of the spins away from that direction has no exchange field.", "The finest k-mesh has 3,456 points. The directions' energies are summed on it by tetrahedra, which have no smearing but converge more slowly with the k-mesh. The density, the spin and orbital moments and the elements' shares have a Gaussian smearing of 0.1 eV. The PAW data and the cutoff, of 561 eV, are the defaults of the DFT code."]}, "run_times": {"this_property": ["r²SCAN single point (7 atoms, 432 k-points, spin-polarised): 39 s on 4 vCPUs (Intel Xeon).", "NumPy and SciPy, dipolar sum over the spin density: 2 s on 4 vCPUs (Intel Xeon).", "r²SCAN single point with force-theorem magnetic anisotropy, continued from the converged state (7 atoms, 432 k-points, 3,456-point k-mesh for the non-self-consistent bands, spin-polarised): 6.8 min on 4 vCPUs (Intel Xeon).", "Together these used 30 vCPU-minutes."]}}